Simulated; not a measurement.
{"formula": "Sc2RhPt", "space_group": "P4/mmm", "property": "electric field gradients and quadrupole couplings", "method": {"name": "r²SCAN", "program": "dft", "known_error": "These runs use's own PAW data, which differ from the ground state's."}, "notes": ["The gradients are for atoms at rest. Vzz is the tensor's principal value of largest size. A coupling is the size of eQVzz/h, for the isotope's tabulated quadrupole moment Q (Stone, IAEA, INDC(NDS)-0833, 2021).", "Spin–orbit coupling is left out, which can move the gradients at and beside Pt. In our tests it moved some heavy elements' by next to nothing, and Bi's in Bi₂Se₃ by over half.", "We haven't compared a gradient at Pt with measurement, so the known error doesn't cover it."], "caution": "Some of these results are doubtful; see the notes after them.", "structure": {"cell": {"a": 4.616, "c": 3.219}, "sites": [["Sc", "2e", 0, 0.5, 0.5], ["Rh", "1a", 0, 0, 0], ["Pt", "1c", 0.5, 0.5, 0]], "relaxed_in": "r²SCAN", "starting_structure": "a calculated one from the Alexandria database"}, "values": {"sites": {"Sc": {"Vzz_1e21_V_per_m2": -0.31, "asymmetry": 0.92, "isotope": "45Sc", "quadrupole_coupling_size_MHz": 1.65, "highest_NQR_line_MHz": 0.322}, "Rh": {"Vzz_1e21_V_per_m2": -1.31, "asymmetry": 0.0}, "Pt": {"Vzz_1e21_V_per_m2": 2.05, "asymmetry": 0.0, "Vzz_axis": "along c"}}}, "ground_state": {"method": "r²SCAN", "program": "dft", "energy_above_hull_meV_per_atom": 20, "magnetic_order": "none"}, "notes_on_the_results": {"notes": ["By Löwdin's projections in the DFT code, Pt's d orbitals hold 9.02 electrons, and dxy + dx²−y² − (dxz + dyz)/2 − dz² is −0.02, with z along the axis of Vzz. These counts move charge from anions to cations, so they compare only between sites with like neighbours, and to about 0.03 electron. A positive imbalance makes Vzz more positive, but uneven p orbitals, which aren't counted, often outweigh it.", "The gradient at Pt is what is left of large parts that cancel.", "At Sc and Rh, a coarser mesh of k-points may change the gradient by up to a quarter, or by 0.04 × 10²¹ V/m² where it is small.", "Where the asymmetry is near 1, Vzz's sign and axis say little.", "The remaining notes are on the crystal's structure and ground state.", "Another structure of this formula, one from Alexandria in space group P4/mmm too but with its atoms arranged differently, lies 5 meV per atom below the crystal."]}, "run_times": {"this_property": ["r²SCAN single point with electric field gradients (4 atoms, 13,872 k-points): 56 s on 4 vCPUs (Intel Xeon).", "r²SCAN single point with electric field gradients on a coarser k-mesh as a check (4 atoms, 5,508 k-points): 29 s on 4 vCPUs (Intel Xeon).", "r²SCAN single point (4 atoms, 3,146 k-points): 16 s on 4 vCPUs (AMD EPYC).", "Together these used 6.7 vCPU-minutes."]}}